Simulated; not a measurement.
{"formula": "CuIr2O6", "space_group": "P321", "property": "orbital make-up of the electronic states", "method": {"name": "r²SCAN+U (U = 3 eV on Cu), with Löwdin's projections of the states", "program": "our DFT code", "known_error": "In our tests on eleven compounds of Cr to Ni, VASP's U, which acts on other orbitals than our DFT code's, gave the d states 1 to 9 points more of the valence edge, in one made the lowest empty state another band's, and moved the d states' centre up by up to 0.4 eV and the anion's p down by up to 0.6 in the five where those were compared, while another choice of orbitals often changes a share by 10 to 60% of itself."}, "notes": ["Our DFT code projects the states on free atoms' orbitals, made orthogonal by Löwdin's method, and our own script averages over energy, so counts and shares are approximate.", "A shell's centre is the mean energy of the middle 80% of its filled states, over all its element's atoms, and its marks are the means around their 10% and 90% points. Its count includes its share of the bonds, so a formally empty shell has one too.", "What a shell has below the lowest energy that is counted, as in the 2s bands of N, O and F, is left out, so its count can be short.", "Energies are from the Fermi level, and states are counted down to −12 eV. A shell may have gaps between its marks, so its centre is a mean and needn't be a level. Weight in a distant band can pull a mark far out, and the centre too.", "The U lowers the filled states of the shell that it acts on and raises the empty ones, so these figures depend on its size.", "Densities of states are of both spins, and are converged to about 5%, except beside narrow peaks and in dips. Those at the Fermi level are averaged over about 0.1 eV, so beside a steep edge they take in its tail.", "The rest of the states lies in shells that aren't named, such as most elements' outer s, or in no orbital, as between the atoms. Most metals' empty p shells aren't projected on, so their neighbours' counts and shares take in part of that weight.", "These states are calculated without spin–orbit coupling, which would split Ir 5d.", "The remaining notes are on the crystal's structure and ground state.", "The magnetic orders were compared without spin–orbit coupling, which is strong on Ir, and can change which is lowest.", "r²SCAN+U can choose the wrong magnetic order, or give one to a crystal that really has none."], "caution": "The crystal's structure or ground state is in some doubt; see the notes after the results.", "values": {"filled_shells": {"Cu 3d": {"electrons_per_atom": 9.1, "centre_eV": -4.67, "lower_mark_eV": -7.1, "upper_mark_eV": -2.1}, "Ir 5d": {"electrons_per_atom": 6.5, "centre_eV": -4.16, "lower_mark_eV": -8.1, "upper_mark_eV": -0.6}, "O 2p": {"electrons_per_atom": 4.9, "centre_eV": -4.7, "lower_mark_eV": -8.0, "upper_mark_eV": -1.3}}, "states_at_the_fermi_level_per_eV_per_atom": 0.58, "mean_states_per_eV_per_atom_in_ranges_from_the_fermi_level": {"−1.5 to 0 eV": 0.55, "−0.3 to 0 eV": 0.57, "0 to 0.3 eV": 0.45, "0 to 1.5 eV": 0.37}, "shares_at_the_fermi_level_percent": {"O 2p": 47, "Ir 5d": 46, "Cu 3d": 4, "the rest": 3}, "states_at_the_fermi_level_per_eV_per_atom_of_its_element": {"Cu 3d": 0.22, "Ir 5d": 1.2, "O 2p": 0.41}}, "structure": {"cell": {"a": 8.596, "c": 4.263}, "sites": [["Cu", "1a", 0, 0, 0], ["Cu", "2d", "1/3", "2/3", 0.4969], ["Ir", "3e", 0.3462, 0, 0], ["Ir", "3f", 0.6798, 0, 0.5], ["O", "6g", 0.1051, 0.2234, 0.2415], ["O", "6g", 0.11, 0.5688, 0.25], ["O", "6g", 0.215, 0.4424, 0.7416]], "relaxed_in": "r²SCAN+U (U = 3 eV on Cu)", "starting_structure": "a calculated one from the Alexandria database"}, "ground_state": {"method": "r²SCAN+U", "program": "our DFT code", "energy_above_hull_meV_per_atom": 71, "magnetic_order": "ferrimagnetic", "kind_of_order_is_decided_in_this_method": false}, "notes_on_the_results": {"notes": ["Within 1.5 eV of the Fermi level the density of states, per eV and atom and averaged over about 0.1 eV, is highest (0.64) at −0.55 eV. Unaveraged, it is under 0.002, as in a gap or a very light band, from about +1.42 to +1.67 eV.", "The remaining notes are on the crystal's structure and ground state.", "The crystal lies 71 meV per atom above another structure of this formula, one built by analogy with a form of CuSb₂O₆, in space group P4_2/mnm.", "The magnetic order is undecided, since the lowest states are too close to rank with confidence.", "In its magnetic order, a distortion shifts atoms by up to 0.01 Å, which is averaged out in the structure that is given.", "The electrons with a U may settle in several states, and this is the lowest that a search found in this cell.", "The crystal comes out as a metal with its U, which suits insulators: a U favours moments, and an order of charges or orbitals that would open a gap can be missed."]}, "run_times": {"this_property": ["Our DFT code, r²SCAN+U single point with density of states (27 atoms, 200 k-points, 1,296-point k-mesh for the density of states, spin-polarised): 6.3 min on 16 vCPUs (AMD EPYC)."]}}